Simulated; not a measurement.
{"formula": "Ag3Te2", "space_group": "P-42_1m", "property": "plasma frequency and Fermi velocity", "method": {"name": "r²SCAN+rVV10", "program": "The DFT code and BoltzTraP2 26.3.1", "known_error": "In our tests on 28 metals, its plasma frequencies missed the measured ones by 13% in the median and were mostly too high, most of all in the magnets Fe and FeSn, at 1.7 and 2.6 times the measured."}, "notes": ["BoltzTraP2 interpolated the bands from 90 irreducible k-points. The sums over the Fermi surface are at 300 K, without spin–orbit coupling. The plasma frequency is Drude's, unscreened. All electrons are taken to have one mean free path λ, which isn't calculated. Correlations that make electrons heavier are left out."], "values": {"plasma_frequency_eV": 2.67, "rms_fermi_velocity_1e5_m_per_s": 3.1, "resistivity_times_mean_free_path_1e-16_ohm_m2": 22.5, "lowest_plasma_frequency_eV": 2.58, "highest_plasma_frequency_eV": 2.72, "resistivity_times_mean_free_path_along_best_axis_1e-16_ohm_m2": 21.7, "resistivity_times_mean_free_path_along_worst_axis_1e-16_ohm_m2": 24.3}, "structure": {"cell": {"a": 6.953, "c": 5.267}, "sites": [["Ag", "2a", 0, 0, 0], ["Ag", "4e", 0.1479, 0.6479, 0.2252], ["Te", "4e", 0.2535, 0.7535, 0.721]], "relaxed_in": "r²SCAN+rVV10", "starting_structure": "a calculated one, made by putting other elements into a structure from the Materials Project or the Crystallography Open Database and relaxing it with the learned potential PET-OMat"}, "ground_state": {"method": "r²SCAN+rVV10", "program": "dft", "energy_above_hull_meV_per_atom": 37, "magnetic_order": "none"}, "notes_on_the_results": {"notes": ["The plasma frequency is 2.72 eV in the ab plane and 2.58 along c, with a root mean square of 2.67. On their own k-mesh, these sums have 0.73 states per eV and atom at the Fermi level.", "The resistivity times λ is 21.7 × 10⁻¹⁶ Ω m² in the ab plane and 24.3 along c, with a harmonic mean of 22.5."]}, "run_times": {"this_property": ["r²SCAN+rVV10 single point with band energies, 3 runs (10 atoms, 160 k-points): from 10 s (bands at 42 k-points) to 33 s (bands at 320 k-points) on 16 vCPUs (AMD EPYC), summing to 58 s.", "BoltzTraP2, band interpolation and Boltzmann transport, 2 runs (10 atoms, 4 bands): 2 s (90 irreducible k-points) and 3 s (42 irreducible k-points) on 4 vCPUs (AMD EPYC).", "Together these used 16 vCPU-minutes."]}}